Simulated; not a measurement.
{"formula": "K2Na3H5", "space_group": "C2/m", "property": "orbital make-up of the electronic states", "method": {"name": "r²SCAN, with Löwdin's projections of the states", "program": "our DFT code", "known_error": "In our tests on 61 crystals, our DFT code and VASP agreed within 0.05 eV on a centre and 1 point on a share nine times in ten, but another choice of orbitals often changes a share by 10 to 60% of itself, and typically moves a centre by 0.1 eV, or by 0.3 for an early metal's d and 0.7 for a metal's p."}, "notes": ["Our DFT code projects the states on free atoms' orbitals, made orthogonal by Löwdin's method, and our own script averages over energy, so counts and shares are approximate.", "A shell's centre is the mean energy of the middle 80% of its filled states, over all its element's atoms, and its marks are the means around their 10% and 90% points. Its count includes its share of the bonds, so a formally empty shell has one too.", "Energies are from the valence-band top, and states are counted down to −12 eV, or −17 for K 3p. A shell may have gaps between its marks, so its centre is a mean and needn't be a level. Weight in a distant band can pull a mark far out, and the centre too.", "The shares of the highest filled and the lowest empty state are means over any states that are degenerate with them. Those within 0.3 eV can differ, since a flatter band nearby can outweigh that state.", "The remaining notes are on the crystal's structure and ground state.", "The gap in r²SCAN is typically 20 to 30% too narrow, by our tests."], "caution": "Some of these results are doubtful; see the notes after them.", "structure": {"cell": {"a": 12.6, "b": 3.673, "c": 9.089, "beta": 124.65}, "sites": [["K", "4i", 0.1756, 0, 0.7667], ["Na", "2a", 0, 0, 0], ["Na", "4i", 0.3883, 0, 0.6263], ["H", "2d", 0, 0.5, 0.5], ["H", "4i", 0.1885, 0, 0.3161], ["H", "4i", 0.4139, 0, 0.0872]], "relaxed_in": "r²SCAN", "starting_structure": "a calculated one from the Alexandria database"}, "values": {"filled_shells": {"K 3p": {"electrons_per_atom": 6.0, "centre_eV": -13.09, "lower_mark_eV": -13.2, "upper_mark_eV": -13.0}, "H 1s": {"electrons_per_atom": 1.6, "centre_eV": -0.82, "lower_mark_eV": -1.9, "upper_mark_eV": -0.2}}, "shares_within_0.3_eV_of_the_valence_band_top_percent": {"H 1s": 94, "the rest": 6}, "shares_within_0.3_eV_of_the_conduction_band_bottom_percent": {"H 1s": 3, "the rest": 97}, "shares_of_the_highest_filled_state_percent": {"H 1s": 96, "the rest": 4}, "shares_of_the_lowest_empty_state_percent": {"the rest": 100}}, "ground_state": {"method": "r²SCAN", "program": "our DFT code", "energy_above_hull_meV_per_atom": 19, "magnetic_order": "none"}, "notes_on_the_results": {"notes": ["The highest energy at which K 3p holds most of the states is −12.91 eV, and the next band begins 9.80 eV above that.", "The rest of the states lies in shells that aren't named, such as most elements' outer s, or in no orbital, as between the atoms. At the conduction-band bottom it is so large that the named shells are a poor description. Most metals' empty p shells aren't projected on, so their neighbours' counts and shares take in part of that weight."]}, "run_times": {"this_property": ["Our DFT code, r²SCAN single point with density of states (10 atoms, 8×8×8 k-mesh, 16×16×16 k-mesh for the density of states): 47 s on 16 vCPUs (Intel Xeon)."]}}